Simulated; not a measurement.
{"formula": "CdSeO4", "space_group": "Pmn2_1", "property": "lattice thermal conductivity", "of": {"temperature_K": 600}, "method": {"name": "the phonons' Boltzmann equation with three-phonon, four-phonon and isotope scattering, and wave-like tunnelling between branches, on forces from r²SCAN", "program": "The DFT code, phono3py 4.13 and FourPhonon 1.3, with our own scripts for the force constants", "known_error": "In our tests near 300 K, some in PBEsol, crystals that were too anharmonic for this method or had imaginary modes came out at 0.3 to 4 times the measured value."}, "notes": ["The crystal is taken as perfectly ordered, and any mixing of its elements on one kind of site, as in a solid solution, would usually lower the conductivity, and greatly if their masses differ widely.", "An element's sites are numbered in the order in which the structure lists them.", "Wavevectors q are in the reciprocal axes of the conventional cell.", "The remaining notes are on the crystal's structure and ground state.", "The gap in r²SCAN is typically 20 to 30% too narrow, by our tests."], "caution": "Some of these results are doubtful; see the notes after them.", "values": {"conductivity_W_per_m_K": null}, "structure": {"cell": {"a": 6.602, "b": 4.948, "c": 4.968}, "sites": [["Cd", "2a", 0, 0.1024, 0], ["Se", "2a", 0, 0.653, 0.4604], ["O", "2a", 0, 0.3308, 0.3901], ["O", "2a", 0, 0.6895, 0.7883], ["O", "4b", 0.1958, 0.8082, 0.3179]], "relaxed_in": "r²SCAN", "starting_structure": "a calculated one from the Materials Cloud three-dimensional crystals database, as copied in the data set Massive Atomic Diversity"}, "ground_state": {"method": "r²SCAN", "program": "dft", "energy_above_hull_meV_per_atom": 8, "magnetic_order": "none"}, "notes_on_the_results": {"notes": ["The conductivity isn't settled, since at 600 K the calculated widths of its phonons are on average 11.2% of their frequencies, and we trust this perturbation theory only up to 8%. Without four-phonon scattering, whose calculated rates are unsure once they are so high, the mean width would be 6.8%. The fitted force constants give no imaginary phonon.", "The solution itself came to 1.05 W/(m K), as a mean over directions. That and the figures below may be far off, and count as no values. In our tests, crystals that were too anharmonic mostly came out at 0.4 to 0.9 times their measured conductivities, but CuI at 4 times. The force constants were fitted to the forces in 118 randomly displaced supercells, with Born charges found by perturbation theory with r²SCAN.", "By direction, the solution came to 1.00 W/(m K) along a, 1.01 along b and 1.13 along c.", "The heat capacity is 2.79 MJ/(m³ K). In displacements as large as classical thermal motion's, the cubic forces are 22% of the harmonic ones. The strongest bonds set that figure, which says little of a loosely held atom. Over all the modes, most of which carry little heat, the phonons' widths are on average 11.2% of their frequencies, and would be 6.8% without four-phonon scattering. Four-phonon collisions make 31% of the scattering of those that carry the heat.", "Half of the heat is carried by phonons below 45 cm⁻¹, and nine tenths below 126, in a spectrum that reaches 949 and whose widest gap runs from 502 to 797. Half is carried by free paths of over 3.7 nm, in modes that hold 0.95% of the heat capacity. Half is carried by phonons that are faster than 2.0 km/s, and half by those that live longer than 2.3 ps. These medians follow whichever modes still carry the heat, so more scattering can raise them.", "By frequency, in steps of 25 cm⁻¹ from zero, the shares of the heat are 22, 33, 16, 16, 3, 2, 2, 0, 0 and 1%, with 4% above 250. By branch, counted from the lowest at each wavevector, the first 6 carry 20, 18, 30, 9, 7 and 3%, and the other 30 together 13%.", "These are the 8 modes with the largest shares of the heat on this mesh of 847 wavevectors, each with its number of equivalent wavevectors, its frequency, speed and lifetime, and their joint share: branch 3 at q = (0, 0, 1/11), ×2, 27 cm⁻¹, 4.2 km/s, 18 ps, 5.2%; branch 3 at q = (1/7, 0, 1/11), ×4, 41 cm⁻¹, 3.9 km/s, 5.5 ps, 2.6%; branch 3 at q = (1/7, 0, 0), ×2, 32 cm⁻¹, 3.9 km/s, 7.7 ps, 2.4%; branch 3 at q = (0, 1/11, 0), ×2, 24 cm⁻¹, 3.6 km/s, 10 ps, 2.3%; branch 1 at q = (1/7, 0, 1/11), ×4, 17 cm⁻¹, 2.5 km/s, 11 ps, 2.2%; branch 3 at q = (1/7, 1/11, 0), ×4, 39 cm⁻¹, 3.7 km/s, 4.8 ps, 2.1%; branch 1 at q = (1/7, 0, 0), ×2, 14 cm⁻¹, 2.0 km/s, 26 ps, 2.0%; branch 2 at q = (0, 1/11, 1/11), ×4, 19 cm⁻¹, 2.1 km/s, 14 ps, 1.8%. The modes nearest Γ also stand for the longer waves that the mesh misses, so their shares, and those of the lowest frequencies, depend on the mesh. The four-phonon rates are sampled at random, so the lifetime and share of a mode that is scattered mostly that way can be far off.", "It would be 33% higher without four-phonon scattering, the same with one isotope of each element, and the same by relaxation times. Tunnelling between modes gives 40% of it, or 0.42 W/(m K), which is left out of the shares of the heat above. Our own correction for the longest sound waves, which phono3py's mesh samples poorly, gives 8% of the conductivity. In grains of 100 nm, whose walls scatter every phonon, it is 0.97 W/(m K), or 92% as much. That includes 0.42 W/(m K) of tunnelling, which was calculated again with the walls' scattering added to the modes' widths. Of the heat in those grains, tunnelling aside, half is carried below 51 cm⁻¹ and nine tenths below 136, and the lowest three branches carry 64%. With tunnelling, the conductivity within such a grain is 0.93 W/(m K) along a, 0.95 along b and 1.01 along c. Tunnelling isn't calculated again for the mean values without four-phonon scattering and with one isotope of each element, but is held at 0.42 W/(m K).", "By the fitted force constants, the lowest optical mode at Γ is 66 cm⁻¹, moving the atoms mostly along a, with 63% of its kinetic energy on Cd, 21% on Se and 16% on O (15% on O3); and the lowest mode of the waves that double the cell, at q = (1/2, 1/2, 0), is 40 cm⁻¹, with 55% of its kinetic energy on Cd, 23% on Se and 22% on O (11% on O3). Under 40 cm⁻¹ the fit can be off by tens of cm⁻¹, and can hide a weak instability. A mode can be low because its atoms are heavy, so these shares needn't show which atom is held most loosely.", "At 600 K its phonons are strongly damped. Heat then also shifts their frequencies, which is left out, and can change the value by a third or more.", "A separate calculation of its harmonic spectrum, by frozen waves, found no imaginary mode at its own wavevectors.", "The remaining notes are on the crystal's structure and ground state.", "The crystal lies 8 meV per atom above another structure of this formula, one from the Materials Project in space group Cmcm."]}, "run_times": {"this_property": ["Drawing of randomly displaced supercells: 2 s on 4 vCPUs (Intel Xeon).", "r²SCAN single point, 44 runs: from 6 s (36 atoms, 18 k-points) to 18 s (60 atoms, 2×2×2 k-mesh) on 16 vCPUs, summing to 7.8 min.", "r²SCAN single point, 78 runs: from 12 s (36 atoms, 2×2×2 k-mesh) to 41 s (48 atoms, 2×2×2 k-mesh) on 4 vCPUs (AMD EPYC), summing to 29 min.", "r²SCAN DFPT permittivity and Born charges with their ground state (12 atoms, 72 k-points, further k-points of its own for the field's response): 14 s on 16 vCPUs (AMD EPYC).", "phono3py and FourPhonon, phonon Boltzmann transport with three-phonon scattering and randomly sampled four-phonon processes, after a fit of force constants to given forces (12 atoms, 847 three-phonon q-points): 5.8 min on 16 vCPUs (AMD EPYC).", "Together these used 5.6 vCPU-hours."]}}